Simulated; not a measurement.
{"series": "A monolayer of NbOBr₂", "what_changes": "the strain along y (with x held)", "about": "These values are gathered from the members' own records, and the series may have further members that aren't given here. A pair of members is compared in the methods that have both. The methods disagree on it if two put it in opposite orders, each by more than any stated margin, and it's otherwise too close to tell if one is within that margin. Signs are counted likewise. A percentage is null where the mean size is within the margin. Agreement between methods doesn't show that they're right.", "quantities": [{"quantity": "the size of the polarisation along x, in pC/m", "methods_and_checks": ["Plane-wave PAW DFT in VASP, for free-standing layers with static nuclei, each in its method's own structure. Any values in HSE06 or the RPA are instead single points on the r²SCAN+rVV10 structures. Each layer's type of structure is assumed, and it may never have been made in that form. The layer has metal–oxygen chains along x, which halogens bridge along y, in a rectangular cell of 8 atoms. Its polar shift is the metals' along x, from midway between their oxygens. The pairing is the difference between the long and short metal–metal distances along y. The barrier is the top of the path over the polar form, with that form's lattice held. Polarisations, energies and gaps weren't checked against measurements. r²SCAN+rVV10's polar displacements are 21% off those measured in bulk crystals."], "members": [{"member": "−2% strain", "r²SCAN+rVV10": 134.0, "r²SCAN": 150.0, "PBEsol": 126.0, "HSE06": 130.0, "LDA": 0.0}, {"member": "0% strain", "r²SCAN+rVV10": 130.0, "r²SCAN": 146.0, "PBEsol": 122.0, "HSE06": 127.0, "LDA": 0.0}, {"member": "+2% strain", "r²SCAN+rVV10": 126.0, "r²SCAN": 142.0, "PBEsol": 118.0, "HSE06": 123.0, "LDA": 0.0}, {"member": "+4% strain", "r²SCAN+rVV10": 121.0, "r²SCAN": 137.0, "PBEsol": 112.0, "HSE06": 118.0, "LDA": 0.0}], "agreement": {"margin": 2.0, "all methods": {"on_each_member's_sign": {"agree": 0, "disagree": 0, "too_close_to_tell": 4}, "on_each_pair's_order": {"agree": 0, "disagree": 0, "too_close_to_tell": 6}}, "r²SCAN against r²SCAN+rVV10": {"on_each_member's_sign": {"agree": 4, "disagree": 0}, "on_each_pair's_order": {"agree": 6, "disagree": 0}, "mean_difference": 16.0, "mean_absolute_difference_as_percent_of_the_mean_size": 12.5, "mean_absolute_difference_in_changes_between_members_as_percent_of_their_mean_size": 0.0}, "PBEsol against r²SCAN+rVV10": {"on_each_member's_sign": {"agree": 4, "disagree": 0}, "on_each_pair's_order": {"agree": 6, "disagree": 0}, "mean_difference": -8.25, "mean_absolute_difference_as_percent_of_the_mean_size": 6.5, "mean_absolute_difference_in_changes_between_members_as_percent_of_their_mean_size": 7.0}, "HSE06 against r²SCAN+rVV10": {"on_each_member's_sign": {"agree": 4, "disagree": 0}, "on_each_pair's_order": {"agree": 6, "disagree": 0}, "mean_difference": -3.25, "mean_absolute_difference_as_percent_of_the_mean_size": 2.5, "mean_absolute_difference_in_changes_between_members_as_percent_of_their_mean_size": 7.0}, "LDA against r²SCAN+rVV10": {"on_each_member's_sign": {"agree": 0, "disagree": 0, "too_close_to_tell": 4}, "on_each_pair's_order": {"agree": 0, "disagree": 0, "too_close_to_tell": 6}, "mean_difference": -128.0, "mean_absolute_difference_as_percent_of_the_mean_size": 100.0, "mean_absolute_difference_in_changes_between_members_as_percent_of_their_mean_size": 100.0}}}, {"quantity": "the barrier to uniform reversal with the lattice held, in meV per cell", "methods_and_checks": ["Plane-wave PAW DFT in VASP, for free-standing layers with static nuclei, each in its method's own structure. Any values in HSE06 or the RPA are instead single points on the r²SCAN+rVV10 structures. Each layer's type of structure is assumed, and it may never have been made in that form. The layer has metal–oxygen chains along x, which halogens bridge along y, in a rectangular cell of 8 atoms. Its polar shift is the metals' along x, from midway between their oxygens. The pairing is the difference between the long and short metal–metal distances along y. The barrier is the top of the path over the polar form, with that form's lattice held. Polarisations, energies and gaps weren't checked against measurements. r²SCAN+rVV10's polar displacements are 21% off those measured in bulk crystals."], "members": [{"member": "−2% strain", "r²SCAN+rVV10": 17.53, "r²SCAN": 27.48, "PBEsol": 12.47, "HSE06": 37.16}, {"member": "0% strain", "r²SCAN+rVV10": 16.34, "r²SCAN": 26.0, "PBEsol": 11.22, "HSE06": 35.95}, {"member": "+2% strain", "r²SCAN+rVV10": 15.05, "r²SCAN": 24.49, "PBEsol": 9.99, "HSE06": 33.61}, {"member": "+4% strain", "r²SCAN+rVV10": 13.82, "r²SCAN": 22.99, "PBEsol": 8.77, "HSE06": 31.89}], "agreement": {"margin": 0.5, "all methods": {"on_each_member's_sign": {"agree": 4, "disagree": 0}, "on_each_pair's_order": {"agree": 6, "disagree": 0}}, "r²SCAN against r²SCAN+rVV10": {"on_each_member's_sign": {"agree": 4, "disagree": 0}, "on_each_pair's_order": {"agree": 6, "disagree": 0}, "mean_difference": 9.55, "mean_absolute_difference_as_percent_of_the_mean_size": 60.9, "mean_absolute_difference_in_changes_between_members_as_percent_of_their_mean_size": 20.6}, "PBEsol against r²SCAN+rVV10": {"on_each_member's_sign": {"agree": 4, "disagree": 0}, "on_each_pair's_order": {"agree": 6, "disagree": 0}, "mean_difference": -5.07, "mean_absolute_difference_as_percent_of_the_mean_size": 32.3, "mean_absolute_difference_in_changes_between_members_as_percent_of_their_mean_size": 1.7}, "HSE06 against r²SCAN+rVV10": {"on_each_member's_sign": {"agree": 4, "disagree": 0}, "on_each_pair's_order": {"agree": 6, "disagree": 0}, "mean_difference": 19.0, "mean_absolute_difference_as_percent_of_the_mean_size": 120.9, "mean_absolute_difference_in_changes_between_members_as_percent_of_their_mean_size": 46.1}}}, {"quantity": "the energy with no polar shift over the polar form's, on that form's lattice, in meV per cell", "methods_and_checks": ["Plane-wave PAW DFT in VASP, for free-standing layers with static nuclei, each in its method's own structure. Any values in HSE06 or the RPA are instead single points on the r²SCAN+rVV10 structures. Each layer's type of structure is assumed, and it may never have been made in that form. The layer has metal–oxygen chains along x, which halogens bridge along y, in a rectangular cell of 8 atoms. Its polar shift is the metals' along x, from midway between their oxygens. The pairing is the difference between the long and short metal–metal distances along y. The barrier is the top of the path over the polar form, with that form's lattice held. Polarisations, energies and gaps weren't checked against measurements. r²SCAN+rVV10's polar displacements are 21% off those measured in bulk crystals."], "members": [{"member": "−2% strain", "r²SCAN+rVV10": 30.61, "r²SCAN": 50.18, "PBEsol": 21.04, "LDA": 0.01, "HSE06": 68.1}, {"member": "0% strain", "r²SCAN+rVV10": 29.09, "r²SCAN": 48.17, "PBEsol": 19.56, "LDA": 0.0, "HSE06": 66.21}, {"member": "+2% strain", "r²SCAN+rVV10": 27.3, "r²SCAN": 45.88, "PBEsol": 17.79, "LDA": 0.0, "HSE06": 63.44}, {"member": "+4% strain", "r²SCAN+rVV10": 25.34, "r²SCAN": 43.39, "PBEsol": 15.92, "LDA": 0.0, "HSE06": 60.42}], "agreement": {"margin": 0.5, "all methods": {"on_each_member's_sign": {"agree": 0, "disagree": 0, "too_close_to_tell": 4}, "on_each_pair's_order": {"agree": 0, "disagree": 0, "too_close_to_tell": 6}}, "r²SCAN against r²SCAN+rVV10": {"on_each_member's_sign": {"agree": 4, "disagree": 0}, "on_each_pair's_order": {"agree": 6, "disagree": 0}, "mean_difference": 18.8, "mean_absolute_difference_as_percent_of_the_mean_size": 67.0, "mean_absolute_difference_in_changes_between_members_as_percent_of_their_mean_size": 28.7}, "PBEsol against r²SCAN+rVV10": {"on_each_member's_sign": {"agree": 4, "disagree": 0}, "on_each_pair's_order": {"agree": 6, "disagree": 0}, "mean_difference": -9.51, "mean_absolute_difference_as_percent_of_the_mean_size": 33.9, "mean_absolute_difference_in_changes_between_members_as_percent_of_their_mean_size": 2.7}, "LDA against r²SCAN+rVV10": {"on_each_member's_sign": {"agree": 0, "disagree": 0, "too_close_to_tell": 4}, "on_each_pair's_order": {"agree": 0, "disagree": 0, "too_close_to_tell": 6}, "mean_difference": -28.1, "mean_absolute_difference_as_percent_of_the_mean_size": 100.0, "mean_absolute_difference_in_changes_between_members_as_percent_of_their_mean_size": 99.8}, "HSE06 against r²SCAN+rVV10": {"on_each_member's_sign": {"agree": 4, "disagree": 0}, "on_each_pair's_order": {"agree": 6, "disagree": 0}, "mean_difference": 36.5, "mean_absolute_difference_as_percent_of_the_mean_size": 129.8, "mean_absolute_difference_in_changes_between_members_as_percent_of_their_mean_size": 46.6}}}, {"quantity": "the polar shift along x, in Å", "methods_and_checks": ["Plane-wave PAW DFT in VASP, for free-standing layers with static nuclei, each in its method's own structure. Any values in HSE06 or the RPA are instead single points on the r²SCAN+rVV10 structures. Each layer's type of structure is assumed, and it may never have been made in that form. The layer has metal–oxygen chains along x, which halogens bridge along y, in a rectangular cell of 8 atoms. Its polar shift is the metals' along x, from midway between their oxygens. The pairing is the difference between the long and short metal–metal distances along y. The barrier is the top of the path over the polar form, with that form's lattice held. Polarisations, energies and gaps weren't checked against measurements. r²SCAN+rVV10's polar displacements are 21% off those measured in bulk crystals."], "members": [{"member": "−2% strain", "r²SCAN+rVV10": 0.113, "r²SCAN": 0.13, "PBEsol": 0.102, "LDA": 0.015}, {"member": "0% strain", "r²SCAN+rVV10": 0.112, "r²SCAN": 0.129, "PBEsol": 0.101, "LDA": 0.005}, {"member": "+2% strain", "r²SCAN+rVV10": 0.111, "r²SCAN": 0.128, "PBEsol": 0.099, "LDA": 0.0}, {"member": "+4% strain", "r²SCAN+rVV10": 0.109, "r²SCAN": 0.126, "PBEsol": 0.096, "LDA": 0.001}], "agreement": {"margin": 0.01, "all methods": {"on_each_member's_sign": {"agree": 1, "disagree": 0, "too_close_to_tell": 3}, "on_each_pair's_order": {"agree": 0, "disagree": 0, "too_close_to_tell": 6}}, "r²SCAN against r²SCAN+rVV10": {"on_each_member's_sign": {"agree": 4, "disagree": 0}, "on_each_pair's_order": {"agree": 0, "disagree": 0, "too_close_to_tell": 6}, "mean_difference": 0.017, "mean_absolute_difference_as_percent_of_the_mean_size": 15.3, "mean_absolute_difference_in_changes_between_members_as_percent_of_their_mean_size": null}, "PBEsol against r²SCAN+rVV10": {"on_each_member's_sign": {"agree": 4, "disagree": 0}, "on_each_pair's_order": {"agree": 0, "disagree": 0, "too_close_to_tell": 6}, "mean_difference": -0.0118, "mean_absolute_difference_as_percent_of_the_mean_size": 10.6, "mean_absolute_difference_in_changes_between_members_as_percent_of_their_mean_size": null}, "LDA against r²SCAN+rVV10": {"on_each_member's_sign": {"agree": 1, "disagree": 0, "too_close_to_tell": 3}, "on_each_pair's_order": {"agree": 0, "disagree": 0, "too_close_to_tell": 6}, "mean_difference": -0.106, "mean_absolute_difference_as_percent_of_the_mean_size": 95.3, "mean_absolute_difference_in_changes_between_members_as_percent_of_their_mean_size": null}}}, {"quantity": "the gap, in eV", "methods_and_checks": ["Plane-wave PAW DFT in VASP, for free-standing layers with static nuclei, each in its method's own structure. Any values in HSE06 or the RPA are instead single points on the r²SCAN+rVV10 structures. Each layer's type of structure is assumed, and it may never have been made in that form. The layer has metal–oxygen chains along x, which halogens bridge along y, in a rectangular cell of 8 atoms. Its polar shift is the metals' along x, from midway between their oxygens. The pairing is the difference between the long and short metal–metal distances along y. The barrier is the top of the path over the polar form, with that form's lattice held. Polarisations, energies and gaps weren't checked against measurements. r²SCAN+rVV10's polar displacements are 21% off those measured in bulk crystals."], "members": [{"member": "−2% strain", "r²SCAN+rVV10": 1.158, "r²SCAN": 1.191, "PBEsol": 0.803, "PBEsol with spin–orbit coupling": 0.799, "LDA": 0.682, "HSE06": 1.884}, {"member": "0% strain", "r²SCAN+rVV10": 1.096, "r²SCAN": 1.121, "PBEsol": 0.8, "PBEsol with spin–orbit coupling": 0.795, "LDA": 0.678, "HSE06": 1.822}, {"member": "+2% strain", "r²SCAN+rVV10": 1.029, "r²SCAN": 1.058, "PBEsol": 0.73, "PBEsol with spin–orbit coupling": 0.725, "LDA": 0.583, "HSE06": 1.746}, {"member": "+4% strain", "r²SCAN+rVV10": 0.974, "r²SCAN": 1.006, "PBEsol": 0.675, "PBEsol with spin–orbit coupling": 0.67, "LDA": 0.497, "HSE06": 1.683}], "agreement": {"margin": 0.02, "all methods": {"on_each_member's_sign": {"agree": 4, "disagree": 0}, "on_each_pair's_order": {"agree": 5, "disagree": 0, "too_close_to_tell": 1}}, "r²SCAN against r²SCAN+rVV10": {"on_each_member's_sign": {"agree": 4, "disagree": 0}, "on_each_pair's_order": {"agree": 6, "disagree": 0}, "mean_difference": 0.0298, "mean_absolute_difference_as_percent_of_the_mean_size": 2.8, "mean_absolute_difference_in_changes_between_members_as_percent_of_their_mean_size": 4.4}, "PBEsol against r²SCAN+rVV10": {"on_each_member's_sign": {"agree": 4, "disagree": 0}, "on_each_pair's_order": {"agree": 5, "disagree": 0, "too_close_to_tell": 1}, "mean_difference": -0.312, "mean_absolute_difference_as_percent_of_the_mean_size": 29.3, "mean_absolute_difference_in_changes_between_members_as_percent_of_their_mean_size": 28.6}, "PBEsol with spin–orbit coupling against r²SCAN+rVV10": {"on_each_member's_sign": {"agree": 4, "disagree": 0}, "on_each_pair's_order": {"agree": 5, "disagree": 0, "too_close_to_tell": 1}, "mean_difference": -0.317, "mean_absolute_difference_as_percent_of_the_mean_size": 29.8, "mean_absolute_difference_in_changes_between_members_as_percent_of_their_mean_size": 28.1}, "LDA against r²SCAN+rVV10": {"on_each_member's_sign": {"agree": 4, "disagree": 0}, "on_each_pair's_order": {"agree": 5, "disagree": 0, "too_close_to_tell": 1}, "mean_difference": -0.454, "mean_absolute_difference_as_percent_of_the_mean_size": 42.7, "mean_absolute_difference_in_changes_between_members_as_percent_of_their_mean_size": 33.4}, "HSE06 against r²SCAN+rVV10": {"on_each_member's_sign": {"agree": 4, "disagree": 0}, "on_each_pair's_order": {"agree": 6, "disagree": 0}, "mean_difference": 0.72, "mean_absolute_difference_as_percent_of_the_mean_size": 67.6, "mean_absolute_difference_in_changes_between_members_as_percent_of_their_mean_size": 9.7}}}]}